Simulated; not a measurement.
{"formula": "La3N2Se", "space_group": "P-3m1", "property": "plasma frequency and Fermi velocity", "method": {"name": "r²SCAN", "program": "The DFT code and BoltzTraP2 26.3.1", "known_error": "In our tests on 28 metals, its plasma frequencies missed the measured ones by 13% in the median and were mostly too high, most of all in the magnets Fe and FeSn, at 1.7 and 2.6 times the measured."}, "notes": ["BoltzTraP2 interpolated the bands from 449 irreducible k-points. The sums over the Fermi surface are at 300 K, without spin–orbit coupling. The plasma frequency is Drude's, unscreened. All electrons are taken to have one mean free path λ, which isn't calculated. Correlations that make electrons heavier are left out."], "values": {"plasma_frequency_eV": 3.12, "rms_fermi_velocity_1e5_m_per_s": 5.9, "resistivity_times_mean_free_path_1e-16_ohm_m2": 30.0, "lowest_plasma_frequency_eV": 0.95, "highest_plasma_frequency_eV": 3.76, "resistivity_times_mean_free_path_along_best_axis_1e-16_ohm_m2": 20.7, "resistivity_times_mean_free_path_along_worst_axis_1e-16_ohm_m2": 285}, "structure": {"cell": {"a": 3.858, "c": 10.005}, "sites": [["La", "1a", 0, 0, 0], ["La", "2d", "1/3", "2/3", 0.2892], ["N", "2d", "1/3", "2/3", 0.8409], ["Se", "1b", 0, 0, 0.5]], "relaxed_in": "r²SCAN", "starting_structure": "a calculated one from the Open Quantum Materials Database"}, "ground_state": {"method": "r²SCAN", "program": "dft", "energy_above_hull_meV_per_atom": 0, "magnetic_order": "none"}, "notes_on_the_results": {"notes": ["The plasma frequency is 3.76 eV in the ab plane and 0.95 along c, with a root mean square of 3.12. On their own k-mesh, these sums have 0.23 states per eV and atom at the Fermi level.", "The resistivity times λ is 20.7 × 10⁻¹⁶ Ω m² in the ab plane and 285 along c, with a harmonic mean of 30.0."]}, "run_times": {"this_property": ["r²SCAN single point with band energies, 2 runs (6 atoms, 400 k-points): 15 s (bands at 69 k-points) and 18 s (bands at 204 k-points) on 4 vCPUs (AMD EPYC).", "r²SCAN single point with band energies, 3 runs (6 atoms, 400 k-points): from 9 s to 9 s (both of those: bands at 320 k-points) on 16 vCPUs (AMD EPYC), summing to 27 s.", "BoltzTraP2, band interpolation and Boltzmann transport, 3 runs (6 atoms, 2 bands): from 3 s (69 irreducible k-points) to 4 s (449 irreducible k-points) on 4 vCPUs (Intel Xeon), summing to 10 s.", "Together these used 10 vCPU-minutes."]}}